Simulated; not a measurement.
{"formula": "BaMnBr4", "space_group": "I4_1/amd", "property": "Bader charges", "method": {"name": "r²SCAN+U+rVV10 (U = 1.7 eV on Mn), with Bader's analysis of the density", "program": "our DFT code", "known_error": "In our tests on over 100 crystals, our DFT code's and VASP's mean charges of an element differed by 0.01 e in the median, and by about 0.3 e at most, in perchlorates, where our DFT code's match a calculation with all the electrons."}, "notes": ["A Bader charge is not an oxidation state: in a salt it's usually smaller, and in an alloy it also counts how the atoms share the space.", "Our own script averages the atoms' charges, and gives any maximum of the density on a bond between two like atoms of a non-metal or metalloid to those atoms.", "The remaining notes are on the crystal's structure and ground state.", "In our tests on five chlorides and bromides, the gap in r²SCAN with a U was up to 1.5 eV too narrow.", "r²SCAN+U+rVV10 can choose the wrong magnetic order, or give one to a crystal that really has none."], "structure": {"origin_choice": 2, "cell": {"a": 10.17, "c": 8.871}, "sites": [["Ba", "4a", 0, 0.75, 0.125], ["Mn", "4b", 0, 0.25, 0.375], ["Br", "16h", 0, 0.0642, 0.1905]], "relaxed_in": "r²SCAN+U+rVV10 (U = 1.7 eV on Mn)", "starting_structure": "a calculated one from the Alexandria database"}, "values": {"mean_charges_e": {"Ba": 1.59, "Mn": 1.32, "Br": -0.73}, "mean_basin_volumes_Å3": {"Ba": 27.3, "Mn": 15.1, "Br": 42.8}}, "ground_state": {"method": "r²SCAN+U+rVV10", "program": "our DFT code", "energy_above_hull_meV_per_atom": 90, "magnetic_order": "antiferromagnetic"}, "notes_on_the_results": {"notes": ["The basins leave out 7% of the cell, where the density is under 0.001 electrons per bohr³."]}, "run_times": {"this_property": ["Our DFT code, r²SCAN+U+rVV10 single point with Bader charges (12 atoms, 5×5×5 k-mesh, spin-polarised): 41 s on 16 vCPUs (Intel Xeon)."]}}